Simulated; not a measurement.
{"formula": "IrVSe4", "space_group": "Cm", "property": "band gap", "method": {"name": "HSE06, without phonons or spin–orbit coupling, but for the values that name the coupling", "program": "dft", "known_error": "In our tests on nine compounds of Pd, Pt or Ir without moments, none an oxide, fluoride or chloride, HSE06 missed the measured gap by 0.3 eV on average, either way."}, "notes": ["In our tests on eight semiconductors of Ru or Ir, HSE06's gaps were 0.3 eV wider than measured on average, and r²SCAN's were the nearer in six.", "HSE06's band edges were sought on its k-mesh, at points where the ground state's bands lie at or near their edges, and where its own levels pointed to a narrower gap. So a place that symmetry doesn't fix is usually taken from those bands, and is only rough.", "The change that spin–orbit coupling makes to the gap is from HSE06 made self-consistent with it.", "Coordinates of k are in the reciprocal axes of the conventional cell."], "caution": "The crystal's structure or ground state is in some doubt; see the notes after the results.", "structure": {"cell": {"a": 13.05, "b": 3.512, "c": 5.777, "beta": 110.95}, "sites": [["Ir", "2a", 0, 0, 0], ["V", "2a", 0.4915, 0, 0.596], ["Se", "2a", 0.1021, 0, 0.4609], ["Se", "2a", 0.3931, 0, 0.1149], ["Se", "2a", 0.634, 0, 0.9801], ["Se", "2a", 0.8579, 0, 0.5812]], "relaxed_in": "r²SCAN+rVV10", "starting_structure": "a calculated one from the Alexandria database"}, "values": {"band_gap_eV": 0.57, "gap_type": "indirect", "valence_top_at": "near k = (0.03, 0.1, −0.02)", "conduction_bottom_at": "zone-boundary point k = (0, 0, 0.5)", "least_direct_gap_eV": 0.65, "least_direct_gap_at": "near k = (0.19, 0.01, −0.21)", "band_gap_with_spin_orbit_eV": 0.49, "least_direct_gap_with_spin_orbit_eV": 0.6}, "ground_state": {"method": "r²SCAN+rVV10", "program": "dft", "energy_above_hull_meV_per_atom": 8, "band_gap_eV": 0.0, "band_gap_with_spin_orbit_eV": 0.0, "magnetic_order": "none"}, "notes_on_the_results": {"notes": ["The structure was relaxed as a metal's, since r²SCAN+rVV10 leaves it no gap.", "The remaining notes are on the crystal's structure and ground state.", "The ground state's bands, in r²SCAN+rVV10, touch or overlap only slightly, and that functional can close a real gap.", "Spin–orbit coupling takes the ground state's density of states at the Fermi level from 0.06 to 0.09 per eV per atom."]}, "run_times": {"this_property": ["HSE06 single point with band energies, 2 runs (6 atoms, 135 k-points): 27 s (bands at 15 k-points) and 36 s (bands at 10 k-points) on 16 vCPUs (AMD EPYC).", "HSE06 single point (6 atoms, 135 k-points): 63 s on 16 vCPUs (AMD EPYC).", "HSE06 single point with band energies (6 atoms, 135 k-points, bands at 14 k-points): 41 s on 16 vCPUs (AMD EPYC).", "HSE06+SOC single point with band energies, 5 runs (6 atoms, 135 k-points): from 3.2 min (bands at 4 k-points) to 4.2 min (bands at 15 k-points) on 16 vCPUs (AMD EPYC), summing to 18 min.", "Together these used 5.6 vCPU-hours."]}}